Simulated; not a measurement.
{"formula": "Ag4In5", "space_group": "C2/m", "property": "electric field gradients and quadrupole couplings", "method": {"name": "r²SCAN", "program": "dft", "known_error": "In our tests on 74 crystals, 83 quadrupole couplings of various elements lay typically 10% from the measured ones, and within 25% four times in five, though small ones can be far off."}, "notes": ["The gradients are for atoms at rest. Vzz is the tensor's principal value of largest size. A coupling is the size of eQVzz/h, for the isotope's tabulated quadrupole moment Q (Stone, IAEA, INDC(NDS)-0833, 2021). A site's number counts its element's sites in the structure's order.", "Spin–orbit coupling is left out, which can move the gradients at and beside In. In our tests it moved some heavy elements' by next to nothing, and Bi's in Bi₂Se₃ by over half."], "caution": "Some of these results are doubtful; see the notes after them.", "values": {"sites": {"Ag1": {"Vzz_1e21_V_per_m2": 5.52, "asymmetry": 0.23}, "Ag2": {"Vzz_1e21_V_per_m2": -2.76, "asymmetry": 0.48}, "In1": {"Vzz_1e21_V_per_m2": -10.4, "asymmetry": 0.21, "Vzz_axis": "at 35° to its shortest bond (to Ag)", "isotope": "115In", "quadrupole_coupling_size_MHz": 195, "highest_NQR_line_MHz": 32.4}, "In2": {"Vzz_1e21_V_per_m2": -5.67, "asymmetry": 0.21, "Vzz_axis": "towards a neighbouring Ag", "isotope": "115In", "quadrupole_coupling_size_MHz": 106, "highest_NQR_line_MHz": 17.6}, "In3": {"Vzz_1e21_V_per_m2": 8.06, "asymmetry": 0.63, "Vzz_axis": "along c", "isotope": "115In", "quadrupole_coupling_size_MHz": 150, "highest_NQR_line_MHz": 24.3}}}, "structure": {"cell": {"a": 10.667, "b": 3.316, "c": 11.874, "beta": 108.89}, "sites": [["Ag", "4i", 0.3862, 0, 0.3952], ["Ag", "4i", 0.4618, 0, 0.1845], ["In", "2a", 0, 0, 0], ["In", "4i", 0.1211, 0, 0.3955], ["In", "4i", 0.2615, 0, 0.8186]], "relaxed_in": "r²SCAN", "starting_structure": "a calculated one from the Alexandria database"}, "ground_state": {"method": "r²SCAN", "program": "dft", "energy_above_hull_meV_per_atom": 74, "magnetic_order": "none"}, "notes_on_the_results": {"notes": ["By Löwdin's projections, In1's p orbital along the axis of Vzz holds 0.86 electrons, and the two across it 0.62 each on average; In2's p orbital along the axis of Vzz holds 0.79 electrons, and the two across it 0.69 each on average; In3's p orbital along the axis of Vzz holds 0.58 electrons, and the two across it 0.72 each on average. These counts move charge from anions to cations, so they compare only between sites with like neighbours, and to about 0.03 electron. In our tests such counts followed large changes of a gradient, but not always those of about 10%.", "At Ag1 and Ag2, a coarser mesh of k-points may change the gradient by up to a quarter, or by 0.04 × 10²¹ V/m² where it is small."]}, "run_times": {"this_property": ["r²SCAN single point with electric field gradients, 2 runs (9 atoms): 24 s (960 k-points) and 34 s (2,160 k-points) on 16 vCPUs (AMD EPYC).", "r²SCAN single point (9 atoms, 480 k-points): 13 s on 16 vCPUs (AMD EPYC).", "Together these used 19 vCPU-minutes."]}}